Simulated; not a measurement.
{"formula": "CdTiO3", "space_group": "R-3", "property": "Raman spectrum", "method": {"name": "harmonic modes at Γ, from force constants, Born charges and Raman tensors by perturbation theory in r²SCAN, with Placzek's formula for a powder's areas at 532 nm and 300 K, off resonance", "program": "The DFT code, with our own scripts for the modes, their symmetries and their areas", "known_error": "In our tests on 40 insulators, half of 110 measured Raman lines were met within 1.4%, and nine in ten within 7%; the line of largest area was the one that is measured strongest in 8 of 10 crystals (whose spectra we took from memory), and no efficiency was set against a measured one."}, "notes": ["Strongest means of largest area. Widths aren't calculated, and a narrow line may stand taller.", "Only a few kinds of bond are examined in naming a mode's motion, so it may also stretch others.", "The remaining notes are on the crystal's structure and ground state.", "In a wide-gap oxide of Ti, V, Nb, Ta, Mo or W, the gap in r²SCAN is typically 0 to 15% below the measured edge of absorption, by our tests."], "caution": "Some of these results are doubtful; see the notes after them.", "values": {"lines_allowed_by_symmetry": 10, "strongest_line_cm-1": 318, "strongest_line_percent_of_area": 27, "strongest_line_efficiency_1e-9_per_cm_per_sr": 580, "total_efficiency_1e-9_per_cm_per_sr": 2100, "lines": [{"frequency_cm-1": 114, "symmetry": "Ag", "area_percent_of_strongest": 1, "kinetic_energy_and_motion": "Cd 96%"}, {"frequency_cm-1": 143, "symmetry": "Eg", "area_percent_of_strongest": 8, "kinetic_energy_and_motion": "Cd 94%"}, {"frequency_cm-1": 220, "symmetry": "Ag", "area_percent_of_strongest": 69, "kinetic_energy_and_motion": "Ti 96%"}, {"frequency_cm-1": 243, "symmetry": "Eg", "area_percent_of_strongest": 52, "kinetic_energy_and_motion": "O 94%"}, {"frequency_cm-1": 318, "symmetry": "Eg", "area_percent_of_strongest": 100, "kinetic_energy_and_motion": "Ti 57%, O 41%; stretches Ti–O"}, {"frequency_cm-1": 336, "symmetry": "Ag", "area_percent_of_strongest": 5, "kinetic_energy_and_motion": "O 98%"}, {"frequency_cm-1": 458, "symmetry": "Ag", "area_percent_of_strongest": 30, "kinetic_energy_and_motion": "O 99%; stretches Ti–O"}, {"frequency_cm-1": 465, "symmetry": "Eg", "area_percent_of_strongest": 19, "kinetic_energy_and_motion": "O 71%, Ti 28%"}, {"frequency_cm-1": 595, "symmetry": "Eg", "area_percent_of_strongest": 32, "kinetic_energy_and_motion": "O 89%; stretches Ti–O"}, {"frequency_cm-1": 693, "symmetry": "Ag", "area_percent_of_strongest": 52, "kinetic_energy_and_motion": "O 99%; stretches Ti–O"}], "optical_modes_by_where_symmetry_allows_them": {"Raman": "5Ag + 5Eg", "infrared": "4Au + 4Eu"}, "mean_electronic_permittivity": 5.18}, "structure": {"cell": {"a": 5.247, "c": 14.866}, "sites": [["Cd", "6c", 0, 0, 0.1368], ["Ti", "6c", 0, 0, 0.3505], ["O", "18f", 0.0112, 0.3896, 0.9259]], "relaxed_in": "r²SCAN", "starting_structure": "a calculated one from the Materials Project"}, "measured": ["The measured highest Raman-active phonon that isn't an LO mode is 694 cm⁻¹, by Raman spectroscopy, on a powder (Kharkwal et al., 2012).", "A measured frequency includes anharmonicity, which a harmonic one leaves out, and a mode that the measurement doesn't see can lie higher."], "ground_state": {"method": "r²SCAN", "program": "dft", "energy_above_hull_meV_per_atom": 0, "magnetic_order": "none"}, "notes_on_the_results": {"notes": ["The line at 220 cm⁻¹ is 69% as strong as the strongest, so the calculation's error could make them change places.", "A separate calculation of its harmonic spectrum, by frozen waves, found no imaginary mode at its own wavevectors."]}, "run_times": {"this_property": ["r²SCAN DFPT Γ-point phonons, permittivity and Born charges with their ground state (10 atoms, 98 k-points, further k-points of its own for the field's response): 17 s on 16 vCPUs (AMD EPYC).", "r²SCAN DFPT Raman tensors and χ⁽²⁾ with their ground state (10 atoms, 3×3×3 k-mesh, 4×4×4 k-mesh for the density and further k-points of its own for the field's response): 86 s on 16 vCPUs (Intel Xeon).", "Together these used 27 vCPU-minutes."]}}